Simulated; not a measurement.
{"formula": "Ba3Bi2MnO9", "space_group": "P-3m1", "property": "electric field gradients and quadrupole couplings", "method": {"name": "r²SCAN+U (U = 1.7 eV on Mn)", "program": "dft", "known_error": "In our tests on 74 crystals, none a known magnet or with a U, 83 quadrupole couplings lay typically 10% from the measured ones, but small ones can be far off, and in four salts with nearly degenerate d orbitals Fe's Mössbauer splittings were mostly 1.6 to 3 times too large."}, "notes": ["The gradients are for atoms at rest. Vzz is the tensor's principal value of largest size. A coupling is the size of eQVzz/h, for the isotope's tabulated quadrupole moment Q (Stone, IAEA, INDC(NDS)-0833, 2021, and for Bi arXiv:2503.19488). A site's number counts its element's sites in the structure's order. The gradients are calculated with harder PAW data than usual, which can change the gradients at elements other than Bi by about a tenth.", "Spin–orbit coupling is left out, which can move the gradients at and beside Bi. In our tests it moved some heavy elements' by next to nothing, and Bi's in Bi₂Se₃ by over half.", "The gradients are those of the magnetic state, whose order, uneven filling of the orbitals or slight distortion can give a site a gradient or an asymmetry that the structure's symmetry forbids. Where it makes a site's atoms differ, the largest is given. An NQR line leaves out the hyperfine field of that order, which would split it.", "The remaining notes are on the crystal's structure and ground state.", "A non-collinear magnetic order, of which none was calculated, may be lower.", "r²SCAN+U can choose the wrong magnetic order, or give one to a crystal that really has none."], "caution": "Some of these results are doubtful; see the notes after them.", "values": {"sites": {"Ba1": {"Vzz_1e21_V_per_m2": -2.9, "asymmetry": 0.18, "isotope": "137Ba", "quadrupole_coupling_size_MHz": 16.6, "highest_NQR_line_MHz": 8.33}, "Ba2": {"Vzz_1e21_V_per_m2": 2.11, "asymmetry": 0.06, "isotope": "137Ba", "quadrupole_coupling_size_MHz": 12.0, "highest_NQR_line_MHz": 6.02}, "Bi": {"Vzz_1e21_V_per_m2": -2.6, "asymmetry": 0.68, "Vzz_axis": "towards a neighbouring O", "isotope": "209Bi", "quadrupole_coupling_size_MHz": 26.5, "highest_NQR_line_MHz": 4.26}, "Mn": {"Vzz_1e21_V_per_m2": -1.33, "asymmetry": 0.31, "isotope": "55Mn", "quadrupole_coupling_size_MHz": 10.6, "highest_NQR_line_MHz": 3.13}, "O1": {"Vzz_1e21_V_per_m2": 12.9, "asymmetry": 0.02, "isotope": "17O", "quadrupole_coupling_size_MHz": 7.98, "highest_NQR_line_MHz": 2.39}, "O2": {"Vzz_1e21_V_per_m2": 12.5, "asymmetry": 0.01, "isotope": "17O", "quadrupole_coupling_size_MHz": 7.76, "highest_NQR_line_MHz": 2.33}}}, "structure": {"cell": {"a": 5.937, "c": 7.298}, "sites": [["Ba", "1a", 0, 0, 0], ["Ba", "2d", "1/3", "2/3", 0.3387], ["Bi", "2d", "1/3", "2/3", 0.8199], ["Mn", "1b", 0, 0, 0.5], ["O", "3e", 0.5, 0, 0], ["O", "6i", 0.1584, 0.8416, 0.6577]], "relaxed_in": "r²SCAN+U (U = 1.7 eV on Mn)", "starting_structure": "a calculated one from the Open Quantum Materials Database"}, "ground_state": {"method": "r²SCAN+U", "program": "dft", "energy_above_hull_meV_per_atom": 41, "magnetic_order": "antiferromagnetic"}, "notes_on_the_results": {"notes": ["By Löwdin's projections, Bi's p orbital along the axis of Vzz holds 0.56 electrons, and the two across it 0.56 each on average. These counts move charge from anions to cations, so they compare only between sites with like neighbours, and to about 0.03 electron. In our tests an imbalance of under 0.2 electron followed the gradient poorly.", "At Ba1, Ba2, Mn, O1 and O2, a coarser mesh of k-points may change the gradient by up to a quarter, or by 0.04 × 10²¹ V/m² where it is small.", "The remaining notes are on the crystal's structure and ground state.", "In its magnetic order, a distortion strains the crystal by up to 0.3% and shifts atoms by up to 0.03 Å, which is averaged out in the structure that is given.", "The electrons with a U may settle in several states, and this is the lowest that a search found in this cell.", "The crystal comes out as a metal with its U, which suits insulators: a U favours moments, and an order of charges or orbitals that would open a gap can be missed."]}, "run_times": {"this_property": ["r²SCAN+U single point with electric field gradients, 2 runs (30 atoms, spin-polarised, 800 eV cutoff): 3.2 min (135 k-points) and 7.5 min (240 k-points) on 16 vCPUs (AMD EPYC).", "r²SCAN+U single point (30 atoms, 225 k-points, spin-polarised): 80 s on 16 vCPUs (AMD EPYC).", "Together these used 3.2 vCPU-hours."]}}